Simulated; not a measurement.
{"material": "Mg2Rh", "structure_type": "space group I4/mmm", "space_group": "I4/mmm (139)", "method": "Plane-wave PAW DFT, on a perfect, fully ordered crystal. r²SCAN, PBEsol and RPBE each relaxed it at 0 K within its space group, and searched its primitive cell for a lower electronic or magnetic state. Each keeps its own lattice. The main method is r²SCAN, whose lattice and moments any further method takes, with no such search. Spin–orbit coupling is left out unless it's named. Each film or square line is a flawless single crystal at 295 K, with the bulk's bands, and with walls that are assumed to scatter every electron diffusely. Grain boundaries, liners, surface states and confinement are left out, so the narrowest widths only show that model's limit. It's solved in the relaxation-time approximation, in which each state takes the transport time of the nearest patch of the Fermi surface in the bulk's full Boltzmann solution for scattering by phonons. A mean is over 192 evenly spread orientations, as for long grains in series.", "lab_check": "This model passed its lab check on elemental metals' films. With diffuse faces the main method differed from 16 measured rises in resistivity of thin single-crystal films, of 6 elemental metals and nearly all from one laboratory, by 39% on average (12 too low), where our limit for passing is 50%, and gave about half of the one magnet's. It differed from 12 less certain values by a factor of 1.5 on average. An earlier study of this model missed a stricter limit on more films. Lines are unchecked. No compound has a firm check.", "conventional_cell_by_method": {"r²SCAN": {"a_A": 3.1839, "c_A": 9.9884}, "PBEsol": {"a_A": 3.1671, "c_A": 10.0475}, "RPBE": {"a_A": 3.2326, "c_A": 10.288}}, "primitive_cell_in_r²SCAN": {"vectors_A": [[-1.5919, 1.5919, 4.9942], [1.5919, -1.5919, 4.9942], [1.5919, 1.5919, -4.9942]], "fractional_sites": [["Mg", 0.3563, 0.3563, 0.0], ["Mg", 0.6437, 0.6437, 0.0], ["Rh", 0.0, 0.0, 0.0]]}, "largest_difference_from_a_fuller_solution_on_the_Cartesian_axes_at_5_to_20_nm_percent": {"r²SCAN": 1.0, "PBEsol": 1.5, "RPBE": 0.9, "r²SCAN with spin–orbit coupling": 1.4}, "widths_nm": [2, 3, 4, 5, 7, 10, 15, 20, 30, 50], "mean_resistivity_uohm_cm": {"r²SCAN": {"bulk": 6.12, "film": [32.1, 24.5, 20.5, 18.0, 14.9, 12.4, 10.4, 9.36, 8.25, 7.36], "line": [69.2, 48.6, 38.2, 31.9, 24.6, 19.1, 14.8, 12.5, 10.3, 8.56]}, "PBEsol": {"bulk": 6.28, "film": [32.1, 24.5, 20.5, 18.0, 15.0, 12.5, 10.5, 9.47, 8.38, 7.5], "line": [68.5, 48.2, 37.9, 31.7, 24.5, 19.1, 14.8, 12.6, 10.4, 8.68]}, "RPBE": {"bulk": 6.77, "film": [33.7, 25.8, 21.6, 19.0, 15.8, 13.3, 11.2, 10.1, 8.94, 8.03], "line": [71.4, 50.3, 39.6, 33.1, 25.7, 20.0, 15.6, 13.3, 11.1, 9.25]}, "r²SCAN with spin–orbit coupling": {"bulk": 6.26, "film": [32.4, 24.8, 20.7, 18.2, 15.1, 12.6, 10.6, 9.51, 8.4, 7.5], "line": [69.7, 49.0, 38.5, 32.2, 24.9, 19.3, 14.9, 12.7, 10.5, 8.71]}}, "least_and_most_of_the_orientations_tried_in_r²SCAN_uohm_cm": {"film": {"5 nm": [10.7, 27.7], "10 nm": [8.16, 17.4], "20 nm": [6.58, 12.0]}, "line": {"5 nm": [21.2, 42.1], "10 nm": [13.7, 24.2], "20 nm": [9.23, 15.4]}}, "by_top_face_in_r²SCAN_uohm_cm": {"(001), with the current along [100]": {"film": {"5 nm": 18.8, "10 nm": 13.7, "20 nm": 10.5}, "line": {"5 nm": 41.4, "10 nm": 24.1, "20 nm": 15.3}}, "(001), with the current at right angles to [100]": {"film": {"5 nm": 18.8, "10 nm": 13.7, "20 nm": 10.5}, "line": {"5 nm": 41.4, "10 nm": 24.1, "20 nm": 15.3}}, "(100), with the current along [010]": {"film": {"5 nm": 27.7, "10 nm": 17.4, "20 nm": 12.0}, "line": {"5 nm": 41.3, "10 nm": 24.1, "20 nm": 15.3}}, "(100), with the current at right angles to [010]": {"film": {"5 nm": 16.0, "10 nm": 10.3, "20 nm": 7.37}, "line": {"5 nm": 24.9, "10 nm": 14.6, "20 nm": 9.49}}, "(110), with the current along [1-10]": {"film": {"5 nm": 14.0, "10 nm": 10.8, "20 nm": 8.91}, "line": {"5 nm": 33.9, "10 nm": 20.3, "20 nm": 13.4}}, "(110), with the current at right angles to [1-10]": {"film": {"5 nm": 10.7, "10 nm": 8.16, "20 nm": 6.58}, "line": {"5 nm": 24.4, "10 nm": 14.3, "20 nm": 9.23}}, "(101), with the current along [010]": {"film": {"5 nm": 25.1, "10 nm": 16.4, "20 nm": 11.6}, "line": {"5 nm": 41.5, "10 nm": 24.2, "20 nm": 15.4}}, "(101), with the current at right angles to [010]": {"film": {"5 nm": 12.1, "10 nm": 8.97, "20 nm": 7.08}, "line": {"5 nm": 24.6, "10 nm": 14.7, "20 nm": 9.69}}, "(111), with the current along [1-10]": {"film": {"5 nm": 15.6, "10 nm": 11.5, "20 nm": 9.22}, "line": {"5 nm": 34.1, "10 nm": 20.4, "20 nm": 13.5}}, "(111), with the current at right angles to [1-10]": {"film": {"5 nm": 13.4, "10 nm": 9.3, "20 nm": 7.08}, "line": {"5 nm": 23.7, "10 nm": 14.2, "20 nm": 9.35}}}, "mean_resistivity_of_a_10_nm_line": {"range_across_methods_as_percent_of_their_mean": 4.9, "over_copper's_in_the_same_functional": {"r²SCAN": 2.35, "PBEsol": 2.38, "RPBE": 2.31, "r²SCAN with spin–orbit coupling": 2.38}}, "mean_resistivity_of_a_5_nm_line": {"range_across_methods_as_percent_of_their_mean": 4.5, "over_copper's_in_the_same_functional": {"r²SCAN": 2.2, "PBEsol": 2.21, "RPBE": 2.15, "r²SCAN with spin–orbit coupling": 2.22}}, "run_times": ["r²SCAN relaxation of the crystal, with a search for lower electronic states, in the DFT code (3 atoms): 367 s on 32 vCPUs (Intel Xeon).", "PBEsol relaxation of the crystal, with a search for lower electronic states, in the DFT code (3 atoms): 101 s on 32 vCPUs (AMD EPYC).", "RPBE relaxation of the crystal, with a search for lower electronic states, in the DFT code (3 atoms): 103 s on 32 vCPUs (AMD EPYC).", "r²SCAN phonons and phonon-limited resistivity, in the DFT code (3 atoms): 1,285 s on 32 vCPUs (AMD EPYC 9755).", "PBEsol phonons and phonon-limited resistivity, in the DFT code (3 atoms): 523 s on 32 vCPUs (Intel Xeon).", "RPBE phonons and phonon-limited resistivity, in the DFT code (3 atoms): 507 s on 32 vCPUs (Intel Xeon).", "r²SCAN with spin–orbit coupling phonons and phonon-limited resistivity, in the DFT code (3 atoms): 5,030 s on 32 vCPUs (AMD EPYC)."]}